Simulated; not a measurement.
{"formula": "Ca3Pt2Zn", "space_group": "Pnma", "property": "Bader charges", "method": {"name": "r²SCAN, with Bader's analysis of the density", "program": "our DFT code", "known_error": "In our tests on over 100 crystals, our DFT code's and VASP's mean charges of an element differed by 0.01 e in the median, and by about 0.3 e at most, in perchlorates, where our DFT code's match a calculation with all the electrons."}, "notes": ["Sites are numbered by element in the order of the structure's list, and are given only where an element's atoms differ by 0.05 e or more.", "A Bader charge is not an oxidation state: in a salt it's usually smaller, and in an alloy it also counts how the atoms share the space.", "Our own script averages the atoms' charges, and gives any maximum of the density on a bond between two like atoms of a non-metal or metalloid to those atoms.", "Electrons between the atoms, as in an electride, count as an atom's unless the density has a maximum there.", "The values leave out spin–orbit coupling."], "values": {"mean_charges_e": {"Ca": 1.35, "Pt": -1.96, "Zn": -0.14}, "charges_of_unlike_sites_e": {"Pt1": -2.04, "Pt2": -1.87}, "mean_basin_volumes_Å3": {"Ca": 15.1, "Pt": 39.1, "Zn": 19.6}}, "structure": {"cell": {"a": 11.556, "b": 4.255, "c": 11.636}, "sites": [["Ca", "4c", 0.0523, 0.25, 0.1202], ["Ca", "4c", 0.1983, 0.25, 0.8115], ["Ca", "4c", 0.375, 0.25, 0.0636], ["Pt", "4c", 0.3096, 0.25, 0.4927], ["Pt", "4c", 0.4727, 0.25, 0.8173], ["Zn", "4c", 0.1279, 0.25, 0.3724]], "relaxed_in": "r²SCAN", "starting_structure": "a calculated one from the Alexandria database"}, "ground_state": {"method": "r²SCAN", "program": "our DFT code", "energy_above_hull_meV_per_atom": 32, "magnetic_order": "none"}, "run_times": {"this_property": ["Our DFT code, r²SCAN single point with Bader charges (24 atoms, 144 k-points): 49 s on 16 vCPUs (Intel Xeon)."]}}